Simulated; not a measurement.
{"film": "amorphous In–Ga oxide (In:Ga = 2:1)", "defect": "one added H", "method": "Plane-wave PAW DFT in VASP 6.6.1, with the potentials In_d, Ga_d_GW, Zn, O and H, at 450 eV, in a periodic amorphous cell of about 72 metal atoms, made self-consistent at the one k-point (¼, ¼, ¼). Each run begins with a rough one in PBEsol, which in a charged cell gives a BRMIX warning, as it starts from neutral atoms. Every run is a single point at a structure that r²SCAN relaxed in our DFT code, in a cell that a learned potential had quenched. A defect's structure is a minimum from a search about one site. It needn't be the lowest there, nor its charge the stable one. The cell has one defect for about 100 O, and a uniform background cancels any charge. Its O are matched to the perfect film's by the least movement, which also names any vacant site, and a distance from the defect is from the nearest of that site and its H. r²SCAN and LAK are meta-GGAs, and HSE06 is a screened hybrid. A quadrupole coupling, as NMR sees it, is C_Q = eQV_zz/h, where V_zz is the largest principal value in size of the electric field gradient at the nucleus, with the atoms at rest and no spin. η is that tensor's asymmetry, from 0 to 1, and near 1 the sign of C_Q means little. Q is 2.85783 for ²H, −25.58 for ¹⁷O, 772 for ¹¹⁵In, 107 for ⁷¹Ga and 122 for ⁶⁷Zn, in mb (Pyykkö, Mol. Phys. 116, 1328, 2018), the last good to 8%. The cores are frozen, so their polarisation is left out. The atoms described are any H, any hydroxyl's O, the nearest metal to any H on metal and, where electrons are trapped, the nearby metal or pair of metals whose spheres gain most s electrons in r²SCAN. Beside an H, those must also match the metals that hold the electrons in our DFT code. If that leaves no O or no metal, the most changed one is added, which is that within 4 Å whose 1s level the defect moves most, up or down. In, Ga and Zn count as bonded to O within 2.65, 2.35 and 2.5 Å, and to H within 2.45, 2.2 and 2.25, and H to O within 1.3.", "film's_making": "The film is modelled by 8 cubic, periodic and stoichiometric cells of 180 atoms, with no surface and no hydrogen of their own. A learned potential cooled each from a melt, at 10 K/ps from 1,900 to 700 K, at no pressure. r²SCAN relaxed the cells to zero pressure, though a cube keeps a shear stress of about 1 GPa, and aged them: it put a vacancy (neutral, and +2) or a proton at each O, or a hydride beside each metal atom, relaxed, undid that and relaxed again, and kept any form that was over 0.04 eV lower with no O–O or metal–metal bond. A wider search can still find lower ones. A sputtered or ALD film isn't made so, and its structure may differ.", "known_errors": "Against PySCF's r²SCAN with all electrons in 11 small molecules, the gradients at In, Ga and Zn were on average 10 to 12% too small with the usual potentials, and 2 to 4% with semicore ones, which free the next s and p shells. With either they were about 4% too small at O, and 3% too large at H. In four cells of amorphous InGaZnO₄, semicore potentials raised In's by 10%, Ga's by 9% and Zn's by 4%. No value here is corrected for that. In five defects' cells with the usual potentials, a cutoff of 600 eV or four k-points moved an element's in r²SCAN by under 1% on average. No larger cell was tried, and no second code has repeated a film.", "lab_check": "Against seven measured couplings of Zn, Ga and O in crystalline oxides and hydroxides, r²SCAN's median miss was 20%, which misses our bar of 15%, LAK's 20% and HSE06's 18%. r²SCAN's were 20 to 26% too small at three Ga, 43% at the one Zn, and up to 17% too large at three O. With semicore potentials, which we tried afterwards, its median miss was 18%. We found none at In or H, or in a film.", "series": "Quadrupole couplings: added H atoms in amorphous In–Ga oxide (In:Ga = 2:1)", "cell": {"name": "cell 1, site 125", "atoms_with_no_defect": "In48 Ga24 O108", "side_Å": 13.25, "film's_density_g/cm³": 6.44}, "charge": "−1", "hydrogen_is": "a hydroxyl", "atoms_within_4_Å_of_the_defect_or_described_below,_by_their_numbers_in_this_cell,_xyz_in_Å": "H 180: 0.00 0.00 0.00; O 179: -0.90 0.35 -0.24; O 114: 1.47 -0.51 0.47; In 45: -2.01 -1.41 -0.24; O 178: -0.24 -1.78 -1.71; Ga 62: 1.00 -2.28 -0.30; O 125: -0.38 -2.31 1.04; In 32: 2.17 1.36 -0.33; In 36: -1.38 1.89 1.21; O 165: 0.36 2.68 0.07; O 96: 1.07 1.33 -2.29; In 35: 1.43 0.06 2.54; In 7: -0.77 2.51 -1.77; O 141: 0.16 1.77 2.69; In 5: 0.18 -0.38 -3.23; O 79: -2.64 2.22 -0.67; O 148: 3.17 1.38 1.62; O 110: 2.73 -2.50 -1.13; O 150: -1.71 1.27 -3.24; O 74: 0.02 -0.74 3.89; O 138: -3.50 -0.96 -1.65; Ga 66: -3.24 0.33 2.33", "about_this_form": ["In r²SCAN this form's highest filled level lies over the conduction edge or within 0.3 eV of it, so in a larger cell the band may take its electrons.", "Its H is bonded as at charge +1, and metals nearby trap the two further electrons. Except in Ga-rich films with no In, such forms nearly always lie over their site's form at +1 in HSE06, even with the Fermi level at the conduction edge.", "The film doesn't go back once this defect is undone, so its changes include a lasting rearrangement."], "nuclei": [{"nucleus": "²H of atom 180", "is": "a hydroxyl's H", "neighbours_(and_how_many_O_each_metal_has)": "nearest O at 0.995 and 1.63 Å; its O has In at 2.08 Å (6 O), In at 2.18 Å (5 O)", "C_Q_MHz": {"r²SCAN": 0.195, "LAK": 0.192, "HSE06": 0.196}, "η": {"r²SCAN": 0.1, "LAK": 0.11, "HSE06": 0.1}}, {"nucleus": "¹⁷O of atom 179", "is": "a hydroxyl's O", "neighbours_(and_how_many_O_each_metal_has)": "In at 2.08 Å (6 O), In at 2.18 Å (5 O); H at 0.995 Å", "from_the_defect_Å": 1.0, "in_the_perfect_film": "Ga at 1.86 Å (4 O), In at 2.04 Å (5 O), In at 2.10 Å (6 O)", "moved_from_there_Å": 1.93, "in_the_perfect_film_in_r²SCAN": {"C_Q_MHz": 5.54, "η": 0.38}, "C_Q_MHz": {"r²SCAN": -4.08, "LAK": -4.47, "HSE06": -4.1}, "η": {"r²SCAN": 0.67, "LAK": 0.56, "HSE06": 0.78}}, {"nucleus": "⁷¹Ga of atom 66", "is": "a metal with a share of the trapped electrons", "neighbours": "O at 1.84, 1.90 and 1.96 Å; nearest metal In at 2.68 Å", "from_the_defect_Å": 4.01, "in_the_perfect_film": "O at 1.80, 1.82, 1.86 and 1.89 Å; nearest metal Ga at 3.10 Å", "moved_from_there_Å": 0.42, "s_electrons_gained_in_r²SCAN": 0.12, "in_the_perfect_film_in_r²SCAN": {"C_Q_MHz": 18.0, "η": 0.94}, "C_Q_MHz": {"r²SCAN": -15.4, "LAK": -17.6, "HSE06": -16.7}, "η": {"r²SCAN": 0.9, "LAK": 0.8, "HSE06": 0.85}}], "other_atoms_within_4_Å": {"columns": "the atom (and its neighbours), its distance from the defect in Å, C_Q in MHz in the perfect film in r²SCAN, the same here in r²SCAN, LAK and HSE06, and η here in r²SCAN", "rows": ["O 114 (In2Ga) 1.63 5.43 4.60 4.38 4.79 0.43", "In 45 (6 O) 2.47 278 244 241 256 0.32", "O 178 (In3Ga) 2.48 -1.36 2.46 2.35 2.54 0.53", "Ga 62 (5 O) 2.50 21.2 20.2 20.3 20.8 0.28", "O 125 (InGa2) 2.56 2.57 2.57 2.45 2.64 0.46", "In 32 (6 O) 2.59 138 -116 -115 -123 0.68", "In 36 (5 O) 2.64 118 -107 -122 -122 0.28", "O 165 (In4) 2.70 -1.95 -2.32 -2.27 -2.42 0.09", "O 96 (In4) 2.86 -2.85 -2.80 -2.60 -2.97 0.69", "In 35 (5 O) 2.91 264 256 251 268 0.39", "In 7 (5 O, was 6 O) 3.17 -169 196 195 206 0.38", "O 141 (In4) 3.23 2.94 3.73 3.57 3.76 0.08", "In 5 (6 O) 3.26 253 253 253 263 0.38", "O 79 (In4) 3.52 3.11 2.96 2.91 3.16 0.22", "O 148 (In4) 3.82 3.19 2.81 2.63 2.99 0.34", "O 110 (InGa2) 3.87 3.87 4.23 3.95 4.44 0.64", "O 150 (In4) 3.88 -2.20 -2.45 -2.26 -2.63 0.81", "O 74 (In2Ga) 3.96 4.57 4.56 4.27 4.75 0.43", "O 138 (In4) 3.99 -1.47 1.47 1.40 1.56 0.71"]}, "run_times": ["r²SCAN ground state, with core levels and field gradients, in VASP, 2 runs (180 to 181 atoms): 861 to 1,201 s each on 16 vCPUs (AMD EPYC).", "LAK ground state, with core levels and field gradients, in VASP (181 atoms): 1,002 s on 16 vCPUs (AMD EPYC).", "HSE06 ground state, with core levels and field gradients, in VASP (181 atoms): 2,909 s on 16 vCPUs (Intel Xeon)."]}